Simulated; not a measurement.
{"stack_from_the_bottom_up": "TaSi2(0001) | about 3 O atoms per nm² | TaSi2(0001)", "subject": "The electrical resistance and the adhesion of a join that holds foreign atoms, such as an etch, a precursor or the air leaves, as at the floor of a via in a chip's wiring.", "series": ["Conductors on both sides of about 3 O atoms per nm² (what changes is the conductor)", "O between two crystals of TaSi2(0001) (what changes is its amount)"], "method": {"structure": "Plane-wave PAW r²SCAN in our DFT code, at 0 K, with a smooth cutoff centred on 540 eV and no spin–orbit coupling. The slab has 92 atoms and 59 Å², with vacuum beyond it and a dipole correction. Its crystals share one plane lattice, at which each bulk was relaxed along the normal. Each lead's outer planes keep that bulk's spacing, and the upper ones move as one block. The rest was relaxed with 12 k-points in the plane and 0.2 eV of Gaussian smearing, without spin.", "search": "The learned potentials PET-MAD-XS and PET-MAD proposed forms, in 765 relaxations and short anneals. Those varied each crystal's translation and twin, the foreign atoms' places, those of a compound's unlike atoms, and the number of each lead's atoms at its face (by whole formula units), which come from or go to its bulk. 3 of 4 independent searches ended within 0.01 J/m² of PET-MAD's lowest. r²SCAN relaxed 13 forms, and the lowest that kept both leads' crystals whole is given. The faces, their orientation and the repeat were chosen, and the foreign atoms were kept at the join and from forming a gas's molecules, so their loss wasn't tried.", "resistance": "Landauer transmission at zero bias between two semi-infinite perfect crystals, from plane-wave PAW DFT in our DFT code, in r²SCAN, PBEsol, LAK (the meta-GGA of Lebeda, Aschebrock and Kümmel) and PBEsol+SOC (with spin–orbit coupling), all on one structure. The junction's potential comes from a slab of 254 atoms, with about 15 Å or more of each crystal, k-points that span 38 Å or more, a Gaussian smearing of 0.1 eV and no search for lower electronic states. Each crystal's potential comes from a bulk run of its own. The plane waves fade out smoothly around 540 eV in r²SCAN, 510 eV in PBEsol, 570 eV in LAK and 510 eV in PBEsol+SOC. The conductance per area, G, is averaged over the electrons' energies at 300 K, with the atoms at rest, and is summed over 100 inequivalent k-points in r²SCAN, on a fixed mesh of 14×14. With G₁ and G₂ the perfect crystals' ballistic conductances, the specific resistance is 1/G − (1/G₁ + 1/G₂)/2, a formula that takes the arriving electrons' directions to be randomised. 1 fΩ m² is 10⁻¹⁵ Ω m².", "adhesion": "The work of separation is the least that was found for a cut at the join, with the foreign atoms free to take any place on either face, so a fast crack may need more. The leads' atoms only relax after each such move, though that can rebuild a face. None comes from or goes to the bulk on parting, so the faces keep any vacancies of the join. The potentials relaxed 884 partings, and r²SCAN their best 6. Those came from two independent searches, whose works differed by 0.04 J/m² (1.2%). They tried other places for the foreign atoms only in cuts that ran among them or within about a plane of the nearest, though then from any depth, and only relaxed the other cuts. Each half keeps the stack's plane lattice, and was shaken and relaxed by r²SCAN, with no other search for reconstructions. The energies are single points with 28 k-points and 0.15 eV of smearing, extrapolated to none, each with a search for lower electronic states, which tries other magnetic orders in r²SCAN only. PBEsol and RPBE use r²SCAN's structures, scaled evenly to their own mean volume of the two leads."}, "checks_and_errors": {"resistance": "This method missed its lab check. On sharp joins of 27 pairs of elemental metals, the main method differed from the resistances measured in cold, mostly sputtered multilayers by a factor of 1.8 on average, with 16 too high, and several off by over threefold. A magnet counted by a quarter of the sum of its two spins' resistances. Without the 4 pairs that mix most in those samples the mean factor was 1.6. Where two pairs' measurements differ by over 75%, it ordered them rightly 83% of the time. Through a layer of h-BN it was many orders of magnitude under the one measurement, whose transferred sheet may not have been in clean contact. We found no usable measurement for a conducting liner, a residue or a compound's join. As a second code, SIESTA with TBtrans repeated 88 of our smaller junctions in PBEsol, on the same structures and by the same formula. Of those, 53 had a liner or residue, and 81 were drawn at random. It gave no result on 2 more. It hadn't finished 2 more. Our DFT code's whole resistance differed from SIESTA's by a median 1.9%, and by at most 17%.", "adhesion": "Works of adhesion missed our lab check, on 12 similar pairs, nearly all with Cu. Clean cells at 0 K differed from the measurements, most of which were made hot, by 99% of their size on average (10 too high).", "our_tests_of_these_stacks": "In 12 stacks, longer leads with refined k-points moved the resistance by under 4%, but by 9% through graphene. In eight, denser k-points moved the work by under 1%. The structure is far less sure. Nearly tied forms have differed twofold in resistance. In ten such joins a repeat of 1.6 to 2 times the area, with nearly the same amount, changed the resistance by a median 11% and by up to 33%. It changed the work by a median 11% and by up to 43%, except that the weakest join's doubled. Those changes include any misses of the searches. In 12 drawn at random, a search of twice the effort from another seed ended over 0.01 J/m² lower twice and higher twice, by up to 0.09 J/m² (about 4% of a typical work). ", "limits": "A join with foreign atoms is in the lowest form that was found with the conductors' faces free to rearrange, and not as a process would leave it. Leads of one conductor are aligned or twinned, so their clean join has no ordinary grain boundary and little or no resistance, whereas two conductors' has its own. The repeat is too small for wide islands. Semilocal functionals can make an oxide or a halide conduct too well."}, "layers_in_r²SCAN": {"lower TaSi2": {"crystal": "C40", "surface_cells": 3, "principal_strains_in_the_plane_percent": [0.0, 0.0], "strain_along_the_normal_percent": 0.0}, "O": {"atoms": {"O": 2}, "atoms_per_nm2": 3.4, "range_of_their_heights_A": 0.82}, "upper TaSi2": {"crystal": "C40", "surface_cells": 3, "principal_strains_in_the_plane_percent": [0.0, 0.0], "strain_along_the_normal_percent": 0.0, "least_angle_between_its_closest_rows_and_those_of_the_crystal_below_deg": 0}, "the_conductor's_atoms_at_the_join_beyond_two_perfect_faces": 0}, "resistance": {"by_method": {"r²SCAN": {"specific_resistance_fOhm_m2": 2.31, "conductance_per_fOhm_m2": 0.1905, "perfect_crystal's_ballistic_conductance_per_fOhm_m2": 0.34, "percent_of_channels_reflected": 44.0, "change_in_the_resistance_on_every_other_k_point_percent": -4.0}, "PBEsol": {"specific_resistance_fOhm_m2": 2.27, "conductance_per_fOhm_m2": 0.1941, "perfect_crystal's_ballistic_conductance_per_fOhm_m2": 0.347, "percent_of_channels_reflected": 44.1, "change_in_the_resistance_on_every_other_k_point_percent": -3.7}, "LAK": {"specific_resistance_fOhm_m2": 2.28, "conductance_per_fOhm_m2": 0.1907, "perfect_crystal's_ballistic_conductance_per_fOhm_m2": 0.337, "percent_of_channels_reflected": 43.5, "change_in_the_resistance_on_every_other_k_point_percent": -4.8}, "PBEsol+SOC": {"specific_resistance_fOhm_m2": 2.26, "conductance_per_fOhm_m2": 0.192, "perfect_crystal's_ballistic_conductance_per_fOhm_m2": 0.339, "percent_of_channels_reflected": 43.4, "change_in_the_resistance_on_every_other_k_point_percent": -2.5}}, "range_across_methods_as_percent_of_their_mean": 2.3, "what_it_adds_to_a_via_of_10_by_10_nm_in_r²SCAN_ohm": 23.1}, "adhesion": {"the weakest cut": {"work_of_separation_J_m2": {"r²SCAN": 2.96, "PBEsol": 3.42, "RPBE": 2.37}, "O_atoms_on_each_half": {"lower": 2, "upper": 0}, "outer_layers_of_each_relaxed_half_ending_at_its_face": {"lower": "6 Si + 3 Ta / 4 Si + 3 Ta / 2 O + 1 Si", "upper": "6 Si + 3 Ta / 6 Si + 3 Ta / 1 Si"}, "work_functions_of_the_parted_faces_in_r²SCAN_eV": {"lower half": 4.73, "upper half": 4.67}}}, "other_low_forms": [{"r²SCAN_energy_over_the_given_form_J_m2": 0.016, "r²SCAN_specific_resistance_fOhm_m2": 2.25}, {"r²SCAN_energy_over_the_given_form_J_m2": 0.099, "r²SCAN_specific_resistance_fOhm_m2": 3.23}], "with_copper_for_comparison": {"Cu(111) | about 3 O atoms per nm² | Cu(111)": {"specific_resistance_fOhm_m2": {"r²SCAN": 0.345, "PBEsol": 0.337, "LAK": 0.352}, "work_of_separation_J_m2": {"r²SCAN": 2.54, "PBEsol": 2.65, "RPBE": 1.66}}}, "bonds_and_charges_in_r²SCAN": {"O": {"its_atoms": {"O": {"atoms": 2, "mean_bader_charge_e": -1.67}}, "their_neighbours": {"O-O": {"shortest_A": 2.2}, "O-Si": {"shortest_A": 1.72, "within_2.12_A": {"for_each_atom": 2.0, "mean_A": 1.78}}, "O-Ta": {"shortest_A": 2.08, "within_2.53_A": {"for_each_atom": 2.0, "mean_A": 2.1}}}, "the_leads'_atoms_that_it_touches_beyond_that_range": {"Si": {"atoms": 3, "mean_bader_charge_e": 0.48}, "Ta": {"atoms": 3, "mean_bader_charge_e": 1.14}}}, "the leads' deeper relaxed planes": {"lower TaSi2": {"Si": {"atoms": 12, "mean_bader_charge_e": -0.47}, "Ta": {"atoms": 6, "mean_bader_charge_e": 0.93}}, "upper TaSi2": {"Ta": {"atoms": 6, "mean_bader_charge_e": 0.94}, "Si": {"atoms": 12, "mean_bader_charge_e": -0.47}}}, "net_bader_charge_e_per_nm2": {"O": -5.6}}, "notes": ["From the bottom up, the repeat's layers of atoms around the O are 6 Si + 3 Ta / 6 Si + 3 Ta + 1 O (over 0.7 Å) / 1 O / 6 Si + 3 Ta / 6 Si + 3 Ta, with 2.2, 1.2, 1.0 and 2.2 Å between their mean heights. The plane there that the fewest bonds between the leads' atoms cross has 81% as many as in the lower crystal, counting a bond as fading from 2.68 to 2.99 Å.", "On parting, 2 Si of the leads moved by over 1 Å (up to 1.3), and the work includes whatever that rebuilding gains."], "structure": {"about": "The relaxed slab. Its first 18 atoms and its next 18 are perfect crystal, which the lower and the upper lead continue.", "cell_A": [[8.2734, 0.0, 0.0], [-4.1367, 7.1649, 0.0], [0.0, 0.0, 34.0]], "atoms_A": [["Si", 1.413, 0.059, 8.686], ["Si", 1.413, 4.836, 8.686], ["Si", 5.55, 2.447, 8.686], ["Si", 2.724, 7.106, 8.686], ["Si", -1.413, 4.718, 8.686], ["Si", 2.724, 2.329, 8.686], ["Ta", 4.137, 4.777, 8.686], ["Ta", 0.0, 2.388, 8.686], ["Ta", 4.137, 0.0, 8.686], ["Si", 0.758, 1.194, 6.5], ["Si", 0.758, 5.971, 6.5], ["Si", 4.894, 3.582, 6.5], ["Si", 3.379, 5.971, 6.5], ["Si", -0.758, 3.582, 6.5], ["Si", 3.379, 1.194, 6.5], ["Ta", 6.205, 1.194, 6.5], ["Ta", -2.068, 5.971, 6.5], ["Ta", 2.068, 3.582, 6.5], ["Ta", 0.001, 4.877, 24.16], ["Ta", 0.001, 0.101, 24.16], ["Ta", 4.138, 2.489, 24.16], ["Si", 1.414, 2.43, 24.16], ["Si", -2.723, 4.818, 24.16], ["Si", 5.551, 0.042, 24.16], ["Si", 2.725, 0.16, 24.16], ["Si", -1.412, 2.548, 24.16], ["Si", 2.725, 4.936, 24.16], ["Ta", 2.069, 3.683, 26.346], ["Ta", -2.067, 6.071, 26.346], ["Ta", 6.206, 1.295, 26.346], ["Si", 0.759, 6.071, 26.346], ["Si", 0.759, 1.295, 26.346], ["Si", 4.895, 3.683, 26.346], ["Si", -0.757, 3.683, 26.346], ["Si", 3.38, 6.071, 26.346], ["Si", 3.38, 1.295, 26.346], ["Si", 1.372, 0.017, 15.327], ["Si", 1.463, 4.804, 15.313], ["Si", 5.625, 2.397, 15.279], ["Si", 2.799, 7.063, 15.206], ["Si", -1.437, 4.677, 15.317], ["Si", 2.562, 2.114, 15.066], ["Ta", 4.166, 4.879, 15.241], ["Ta", 0.007, 2.42, 15.361], ["Ta", -0.082, 6.98, 15.183], ["Si", 0.715, 1.214, 13.071], ["Si", 0.762, 5.943, 13.045], ["Si", 4.897, 3.614, 13.052], ["Si", 3.381, 5.978, 13.042], ["Si", -0.732, 3.567, 13.083], ["Si", 3.438, 1.165, 13.033], ["Ta", 6.191, 1.206, 13.085], ["Ta", -2.061, 5.993, 13.101], ["Ta", 2.057, 3.59, 13.03], ["Si", -2.712, 4.738, 10.875], ["Si", 1.416, 2.323, 10.87], ["Si", 1.417, 7.116, 10.868], ["Si", -1.418, 2.446, 10.877], ["Si", 2.709, 0.048, 10.867], ["Si", 2.723, 4.832, 10.853], ["Ta", -0.002, 0.003, 10.867], ["Ta", -0.001, 4.772, 10.871], ["Ta", 4.135, 2.396, 10.871], ["Ta", 0.017, 4.903, 17.521], ["Ta", -0.026, 0.081, 17.517], ["Ta", 4.108, 2.563, 17.806], ["Si", 1.407, 2.387, 17.565], ["Si", -2.724, 4.823, 17.557], ["Si", 1.532, 7.088, 17.604], ["Si", 2.654, 0.112, 17.546], ["Si", -1.353, 2.62, 17.626], ["Si", 2.747, 4.896, 17.553], ["Ta", 2.089, 3.66, 19.772], ["Ta", -2.077, 6.07, 19.779], ["Ta", 6.206, 1.302, 19.78], ["Si", 0.741, 6.056, 19.785], ["Si", 0.736, 1.282, 19.759], ["Si", 4.931, 3.704, 19.849], ["Si", -0.727, 3.708, 19.778], ["Si", 3.389, 6.082, 19.769], ["Si", 3.369, 1.263, 19.809], ["Ta", 4.138, 0.087, 21.975], ["Ta", 0.0, 2.49, 21.97], ["Ta", 4.135, 4.888, 21.979], ["Si", 1.422, 4.922, 21.975], ["Si", 1.415, 0.155, 21.971], ["Si", 5.558, 2.536, 21.988], ["Si", -1.412, 4.828, 21.977], ["Si", 6.858, 0.051, 21.973], ["Si", 2.719, 2.427, 21.974], ["O", 5.01, 1.11, 16.544], ["O", 3.959, 2.867, 15.727]]}, "run_times": ["r²SCAN relaxation of a bulk crystal, in our DFT code (9 atoms): 14 s on 16 vCPUs (AMD EPYC).", "r²SCAN relaxation of the bulk crystals on their common plane lattice, in our DFT code (9 atoms): 40 s on 16 vCPUs (Intel Xeon).", "search for the stack's forms with the learned potentials PET-MAD-XS and PET-MAD, 4 runs (92 atoms): 1,141 to 1,315 s each on 16 vCPUs (AMD EPYC, Intel Xeon).", "r²SCAN relaxation of the stack, in our DFT code, 13 runs (89 to 95 atoms): 299 to 1,609 s each on 16 vCPUs (AMD EPYC, Intel Xeon).", "r²SCAN single point of a strained bulk crystal, in our DFT code (9 atoms): 113 s on 16 vCPUs (Intel Xeon).", "r²SCAN single point, in our DFT code, 5 runs (46 to 92 atoms): 840 to 6,961 s each on 16 vCPUs (AMD EPYC, Intel Xeon).", "search for the weakest cut with the learned potentials PET-MAD-XS and PET-MAD, 2 runs (92 atoms): 197 to 269 s each on 16 vCPUs (AMD EPYC).", "r²SCAN relaxation of one of the parted halves, in our DFT code, 12 runs (36 to 56 atoms): 69 to 309 s each on 16 vCPUs (AMD EPYC, Intel Xeon).", "PBEsol relaxation of a bulk crystal, in our DFT code (9 atoms): 29 s on 16 vCPUs (AMD EPYC).", "PBEsol single point, in our DFT code, 3 runs (46 to 92 atoms): 287 to 901 s each on 16 vCPUs (AMD EPYC, Intel Xeon, Intel Xeon 6975P-C).", "RPBE relaxation of a bulk crystal, in our DFT code (9 atoms): 37 s on 16 vCPUs (Intel Xeon).", "RPBE single point, in our DFT code, 3 runs (46 to 92 atoms): 192 to 1,096 s each on 16 vCPUs (AMD EPYC, Intel Xeon).", "r²SCAN transmission in our DFT code, 3 runs (254 atoms): 138 to 159 s each on one H100.", "PBEsol transmission in our DFT code (254 atoms): 133 s on one H100.", "LAK transmission in our DFT code (254 atoms): 153 s on one H100.", "transmission in our DFT code, with no result as it ran out of memory: 155 s on one H100.", "PBEsol+SOC transmission in our DFT code, in which at least one calculation stopped for want of memory: 21 s on 32 vCPUs (Intel Xeon).", "PBEsol+SOC transmission in our DFT code (254 atoms): 804 s on one H100."]}